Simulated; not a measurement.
{"formula": "Ca3Ni4In7", "space_group": "C2/m", "property": "orbital make-up of the electronic states", "method": {"name": "r²SCAN, with Löwdin's projections of the states", "program": "our DFT code", "known_error": "In our tests on 61 crystals, our DFT code and VASP agreed within 0.05 eV on a centre and 1 point on a share nine times in ten, but another choice of orbitals often changes a share by 10 to 60% of itself, and typically moves a centre by 0.1 eV, or by 0.3 for an early metal's d and 0.7 for a metal's p."}, "notes": ["Our DFT code projects the states on free atoms' orbitals, made orthogonal by Löwdin's method, and our own script averages over energy, so counts and shares are approximate.", "A shell's centre is the mean energy of the middle 80% of its filled states, over all its element's atoms, and its marks are the means around their 10% and 90% points. Its count includes its share of the bonds, so a formally empty shell has one too.", "Energies are from the Fermi level, and states are counted down to −12 eV, or −17 for In 5s and In 5p. A shell may have gaps between its marks, so its centre is a mean and needn't be a level. Weight in a distant band can pull a mark far out, and the centre too.", "Densities of states are of both spins, and are converged to about 5%, except beside narrow peaks and in dips. Those at the Fermi level are averaged over about 0.1 eV, so beside a steep edge they take in its tail.", "The rest of the states lies in shells that aren't named, such as most elements' outer s, or in no orbital, as between the atoms. Most metals' empty p shells aren't projected on, so their neighbours' counts and shares take in part of that weight.", "The empty d shell of Ca is projected on for the shares, and not for the counts.", "The d shell of Ca is wide enough to take in part of the neighbours' states, so its weight at the Fermi level can be too high.", "These states are calculated without spin–orbit coupling, which would split In 5p."], "values": {"filled_shells": {"Ni 3d": {"electrons_per_atom": 9.0, "centre_eV": -1.46, "lower_mark_eV": -2.3, "upper_mark_eV": -0.8}, "In 5s": {"electrons_per_atom": 1.2, "centre_eV": -5.71, "lower_mark_eV": -8.5, "upper_mark_eV": -2.0}, "In 5p": {"electrons_per_atom": 2.4, "centre_eV": -2.86, "lower_mark_eV": -6.8, "upper_mark_eV": -0.5}}, "states_at_the_fermi_level_per_eV_per_atom": 0.48, "mean_states_per_eV_per_atom_in_ranges_from_the_fermi_level": {"−1.5 to 0 eV": 1.32, "−0.3 to 0 eV": 0.54, "0 to 0.3 eV": 0.49, "0 to 1.5 eV": 0.42}, "shares_at_the_fermi_level_percent": {"In 5p": 41, "Ni 3d": 33, "Ca 3d": 15, "In 5s": 5, "the rest": 7}, "states_at_the_fermi_level_per_eV_per_atom_of_its_element": {"Ca 3d": 0.33, "Ni 3d": 0.56, "In 5s": 0.046, "In 5p": 0.4}}, "structure": {"cell": {"a": 16.207, "b": 4.38, "c": 9.756, "beta": 122.93}, "sites": [["Ca", "2a", 0, 0, 0], ["Ca", "4i", 0.3108, 0, 0.3019], ["Ni", "4i", 0.1164, 0, 0.8299], ["Ni", "4i", 0.3328, 0, 0.7158], ["In", "2c", 0, 0, 0.5], ["In", "4i", 0.163, 0, 0.4214], ["In", "4i", 0.3142, 0, 0.9669], ["In", "4i", 0.4967, 0, 0.7253]], "relaxed_in": "r²SCAN", "starting_structure": "a calculated one from the Alexandria database"}, "ground_state": {"method": "r²SCAN", "program": "our DFT code", "energy_above_hull_meV_per_atom": 80, "magnetic_order": "none"}, "notes_on_the_results": {"notes": ["Within 1.5 eV of the Fermi level the density of states, per eV and atom and averaged over about 0.1 eV, is highest (3.83) at −1.35 eV. It stays above half of that from −1.63 to −1.23 eV, which reaches beyond those 1.5 eV. Within 1.5 eV of the Fermi level it is lowest (0.38) at +0.70 eV."]}, "run_times": {"this_property": ["Our DFT code, r²SCAN single point with density of states, 2 runs (14 atoms, 9×9×9 k-mesh, 17×17×17 k-mesh for the density of states): 5.3 to 8.7 min each on 16 vCPUs (Intel Xeon).", "Of these, the runs added for the analysis of the shells (methods run: r²SCAN) used 2.3 vCPU-hours.", "Of these, the runs added for the analysis of the Fermi level (methods run: r²SCAN) used 85 vCPU-minutes.", "A calculation may also rest on runs that weren't added for it."]}}